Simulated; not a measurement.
{"formula": "LiRaLaS3", "space_group": "Pnma", "property": "electric field gradients and quadrupole couplings", "method": {"name": "r²SCAN+rVV10", "program": "dft", "known_error": "In our tests on 74 crystals, 83 quadrupole couplings of various elements lay typically 10% from the measured ones, and within 25% four times in five, though small ones can be far off."}, "notes": ["The gradients are for atoms at rest. Vzz is the tensor's principal value of largest size. A coupling is the size of eQVzz/h, for the isotope's tabulated quadrupole moment Q (Stone, IAEA, INDC(NDS)-0833, 2021). A site's number counts its element's sites in the structure's order.", "We haven't compared a gradient at Ra with measurement, so the known error doesn't cover it.", "The values leave out spin–orbit coupling.", "The remaining notes are on the crystal's structure and ground state.", "Nearly all the compounds of Ra from which the hull is built are copies of like elements' compounds, so a missing competing phase is likelier than usual.", "The gap in r²SCAN+rVV10 is typically 20 to 30% too narrow, by our tests."], "caution": "Some of these results are doubtful; see the notes after them.", "structure": {"cell": {"a": 10.937, "b": 4.271, "c": 13.617}, "sites": [["Li", "4c", 0.2366, 0.25, 0.2203], ["Ra", "4c", 0.2791, 0.25, 0.4953], ["La", "4c", 0.0119, 0.25, 0.7343], ["S", "4c", 0.0495, 0.25, 0.1269], ["S", "4c", 0.2567, 0.25, 0.8144], ["S", "4c", 0.4078, 0.25, 0.1096]], "relaxed_in": "r²SCAN+rVV10", "starting_structure": "a guess, made by putting other elements into another crystal's structure, with its cell estimated from like compounds, by learned potentials and a fit to DFT's volumes"}, "values": {"sites": {"Li": {"Vzz_1e21_V_per_m2": -0.051, "asymmetry": 0.38, "isotope": "7Li", "quadrupole_coupling_size_MHz": 0.049, "highest_NQR_line_MHz": 0.025}, "Ra": {"Vzz_1e21_V_per_m2": -4.02, "asymmetry": 0.91}, "La": {"Vzz_1e21_V_per_m2": 5.85, "asymmetry": 0.22, "Vzz_axis": "at 59° to its shortest bond (to S)", "isotope": "139La", "quadrupole_coupling_size_MHz": 29.1, "highest_NQR_line_MHz": 6.21}, "S1": {"Vzz_1e21_V_per_m2": 0.48, "asymmetry": 0.16, "isotope": "33S", "quadrupole_coupling_size_MHz": 0.801, "highest_NQR_line_MHz": 0.402}, "S2": {"Vzz_1e21_V_per_m2": -1.87, "asymmetry": 0.43, "isotope": "33S", "quadrupole_coupling_size_MHz": 3.13, "highest_NQR_line_MHz": 1.61}, "S3": {"Vzz_1e21_V_per_m2": 1.36, "asymmetry": 0.34, "isotope": "33S", "quadrupole_coupling_size_MHz": 2.28, "highest_NQR_line_MHz": 1.16}}}, "ground_state": {"method": "r²SCAN+rVV10", "program": "dft", "energy_above_hull_meV_per_atom": 0, "magnetic_order": "none"}, "notes_on_the_results": {"notes": ["Where the asymmetry is near 1, Vzz's sign and axis say little."]}, "run_times": {"this_property": ["r²SCAN+rVV10 single point with electric field gradients (24 atoms, 72 k-points): 13 s on 16 vCPUs (AMD EPYC)."]}}